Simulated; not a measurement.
{"formula": "AuNbF10", "space_group": "P-1", "property": "refractive index and optical absorption", "method": {"name": "r²SCAN+rVV10 by independent particles, moved to HSE06's gap, without excitons, local fields, phonons or spin–orbit coupling", "program": "dft", "known_error": "In our tests on 54 crystals with direct gaps over 1.2 eV, it missed the refractive index measured below the gap by 3% on average, while Abbe numbers were about a quarter too high, and absorption near the edge was often only half the measured."}, "notes": ["Local fields would lower the index and the absorption most for light polarised perpendicular to its chains. If p, d or f levels of Au form a band edge, spin–orbit coupling mixes them, which can brighten a weak or forbidden transition, though not one that parity forbids, and can shrink the spread between polarisations.", "If this gap lies between the filled and the empty d levels of Au, excitations within that shell can absorb light far below it.", "The onsets share the error of HSE06's gap. In our one test on a compound with trivalent Cu, Ag or Au, the mixed-valent AgO, HSE06's gap was a few tenths of an eV narrower than the measured one, though it often overstates other metals' gaps between d levels.", "Coordinates of k are in the reciprocal axes of the conventional cell.", "The remaining notes are on the crystal's structure and ground state.", "In our tests on compounds of Rh, Ir, Pd, Pt or Au with oxygen or a halogen, the gap in r²SCAN+rVV10 was typically 30 to 50% narrower than HSE06's, which may itself be too wide."], "structure": {"cell": {"a": 5.687, "b": 6.938, "c": 9.418, "alpha": 85.34, "beta": 71.9, "gamma": 77.2}, "sites": [["Au", "2i", 0.0396, 0.2302, 0.3012], ["Nb", "2i", 0.3243, 0.1416, 0.7724], ["F", "2i", -0.0035, 0.2581, 0.859], ["F", "2i", 0.0906, 0.6858, 0.4976], ["F", "2i", 0.1696, 0.136, 0.1007], ["F", "2i", 0.1755, 0.9662, 0.6502], ["F", "2i", 0.218, 0.5814, 0.7481], ["F", "2i", 0.2504, 0.4133, 0.2585], ["F", "2i", 0.3007, 0.0291, 0.3534], ["F", "2i", 0.343, 0.9037, 0.8737], ["F", "2i", 0.3901, 0.2429, 0.5808], ["F", "2i", 0.5001, 0.7285, 0.1502]], "relaxed_in": "r²SCAN+rVV10", "starting_structure": "a guess, made by putting other elements into another crystal's structure, and relaxing or resizing it with learned potentials"}, "values": {"refractive_index_at_long_wavelengths": 1.7, "electronic_permittivity": 2.9, "refractive_index_at_589_nm": 1.74, "refractive_index_at_589_nm_by_polarisation": {"at 9° from a": 1.72, "at 18° from b": 1.74, "at 26° from c": 1.75}, "birefringence_at_long_wavelengths": 0.022, "birefringence_at_589_nm": 0.024, "abbe_number": 29, "onset_of_direct_absorption_at_1_per_μm_eV": 4.18, "onset_above_band_gap_eV": 0.24, "onset_of_direct_absorption_at_10_per_μm_eV": 5.23, "direct_absorption_at_589_nm_per_μm": 0, "efficiency_of_an_ideal_solar_cell_0.5_μm_thick_by_direct_absorption_percent": 0.0}, "ground_state": {"method": "r²SCAN+rVV10", "program": "dft", "energy_above_hull_meV_per_atom": 0, "magnetic_order": "none"}, "notes_on_the_results": {"notes": ["Every transition is moved up by 1.64 eV, which makes the least direct gap 3.97 eV, as in HSE06. The band gap in HSE06 is 3.94 eV, and without phonons nothing is absorbed between the two.", "The transition across r²SCAN+rVV10's least direct gap, at the zone-boundary point k = (0.5, 0.5, 0.5), is forbidden or nearly so: its Kane energy 2|p|²/m is under 0.01 eV. No transition at that point up to 3.0 eV higher has a mean Kane energy of 1 eV.", "Some polarisation reaches 1 per μm at 3.98 eV, and each has done so by 4.30 eV. But they don't all reach it at once until 4.97 eV.", "Up to 11 eV, the mean ε₂, smoothed, has peaks of 3.5 at 6.3 eV, 4.7 at 7.3 eV and 3.1 at 8.6 eV.", "In hindsight, the test on AgO probably shows no error of HSE06's."]}, "run_times": {"this_property": ["HSE06 single point with band energies (24 atoms, 32 k-points, bands at 4 k-points): 51 s on 16 vCPUs (AMD EPYC).", "r²SCAN+rVV10 single point with independent-particle optics, 2 runs (24 atoms, 60 k-points): 16 s (1 k-point for the optics, 45 empty bands) and 5.3 min (84 empty bands) on 16 vCPUs (AMD EPYC).", "Together these used 1.7 vCPU-hours."]}}